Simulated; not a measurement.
{"formula": "Bi2CuSbS5", "space_group": "Cmc2_1", "property": "effective masses", "method": {"name": "r²SCAN without spin–orbit coupling or phonons, as the bare bands' conductivity masses, averaged over each edge's carriers at 300 K", "program": "The DFT code and BoltzTraP2 26.3.1", "known_error": "Without spin–orbit coupling, masses in compounds of Tl, Pb, Bi, Po or At can be far off, and in our tests on two lead chalcogenides were about four times the measured ones or more."}, "notes": ["A carrier's mass is the harmonic mean over directions.", "The distance to the next band is the least at one k-point, among the states within 0.1 eV of the edge.", "Spin–orbit coupling on its heavy atoms can change the masses markedly.", "Values are capped at 50 mₑ. A heavier mass is only rough, and the interpolation's noise can make it far too light.", "Coordinates of k are in the reciprocal axes of the conventional cell.", "The remaining notes are on the crystal's structure and ground state.", "The ground state's two gaps alone don't show whether spin–orbit coupling has inverted the bands.", "r²SCAN puts Cu's and Ag's filled d levels too high, so such a compound's gap is typically 0.6 to 1.1 eV too narrow, and can close.", "With spin–orbit coupling a gap in r²SCAN is usually too narrow, unless the bands are inverted, so it needn't be nearer the real one than the gap without."], "caution": "Some of these results are doubtful; see the notes after them.", "values": {"electron_mass_mₑ": 0.46, "electron_masses_by_direction_mₑ": {"along a": 0.23, "along c": 0.49, "along b": 5.1}, "electron_density_of_states_mass_mₑ": 0.69, "effective_density_of_conduction_states_at_300_K_per_cm3": 1.4e+19, "conduction_bottom_at": "Γ", "distance_to_the_next_conduction_band_eV": 0.25, "hole_mass_mₑ": 1.4, "hole_masses_by_direction_mₑ": {"along a": 0.66, "along c": 1.4, "along b": "over 50"}, "hole_density_of_states_mass_mₑ": 2.3, "effective_density_of_valence_states_at_300_K_per_cm3": 8.9e+19, "valence_top_at": "Γ", "distance_to_the_next_valence_band_eV": 0.06}, "structure": {"cell": {"a": 3.904, "b": 17.755, "c": 12.23}, "sites": [["Bi", "4a", 0, 0.084, 0], ["Bi", "4a", 0, 0.112, 0.3926], ["Cu", "4a", 0, 0.4278, 0.1997], ["Sb", "4a", 0, 0.229, 0.6421], ["S", "4a", 0, 0.0474, 0.5988], ["S", "4a", 0, 0.2962, 0.9566], ["S", "4a", 0, 0.3029, 0.2682], ["S", "4a", 0, 0.3702, 0.6598], ["S", "4a", 0, 0.4844, 0.3692]], "relaxed_in": "r²SCAN", "starting_structure": "a calculated one from the Alexandria database"}, "ground_state": {"method": "r²SCAN", "program": "dft", "energy_above_hull_meV_per_atom": 64, "magnetic_order": "none"}, "notes_on_the_results": {"notes": ["Holes, whose edge lies at Γ: 0.66 mₑ along a, 1.43 along c and 97 along b, with a harmonic mean of 1.36. Their density-of-states mass, with all bands and valleys, is 2.33 mₑ. At the edge's own wavevector, the next band lies 0.12 eV lower. Among the states within 0.1 eV of the edge, that vertical distance falls to about 0.06 eV.", "With spin–orbit coupling the conduction bottom is at a point near k = (0, 0.33, 0), so the electrons' masses may differ from these."]}, "run_times": {"this_property": ["r²SCAN single point with band energies, 6 runs (18 atoms, 81 k-points): from 14 s (bands at 34 k-points) to 54 s (bands at 320 k-points) on 16 vCPUs (AMD EPYC), summing to 3.7 min.", "BoltzTraP2, band interpolation and Boltzmann transport (18 atoms, 7 bands, 555 irreducible k-points): 13 s on 4 vCPUs (Intel Xeon).", "Together these used 60 vCPU-minutes."]}}